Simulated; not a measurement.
{"reaction": "WCl5(NMe3) → WCl5 + NMe3", "what": "Loss of NMe3 from pentachloro(trimethylamine)tungsten as a neutral molecule, in the gas", "ligands": {"NMe3": "trimethylamine"}, "about": "Each species is calculated as one uncharged molecule in vacuum, in its lowest form found, whatever its form in a real solid, liquid or vapour. Molecules are chosen to fill series, and some have never been made.", "series": ["Loss of NMe3 from MCl5(NMe3) as a neutral molecule, in the gas", "Loss of L from WCl5L as a neutral molecule, in the gas"], "method": {"program": "The DFT code, in Gaussian basis sets, with all electrons and scalar relativity (X2C).", "structures": "Shapes, conformers and spins were searched with the learned potential OrbMol-v2. The lowest few of each spin were then relaxed in PBE0-D3(BJ), which also gave the harmonic vibrations. That used x2c-TZVPPall on C and H, and the energies' basis on other atoms.", "energies": "Single points on those structures, each with a search for lower electronic states, in x2c-TZVPPall (quadruple zeta from K on) with added diffuse functions, and with no counterpoise correction. Open shells are unrestricted, and so is a singlet where that lowers it. Each species has the spin that is lowest in ωB97M-V, which is the main method. ωB97M(2) is a double hybrid. Its second-order term can fail badly for a partly filled d shell, above all in the first row.", "CCSD(T)": "On restricted Hartree–Fock orbitals, in x2c-TZVPPall, plus MP2's change on going to x2c-QZVPPall with added diffuse functions. Hf to Hg instead have cc-pwCVTZ-PP and cc-pwCVQZ-PP, with core potentials. The valence is correlated, with any shells just under it, and the rest is frozen. It isn't extrapolated to a complete basis.", "thermal_terms": "An ideal gas at 1 bar, of rigid rotors with PBE0-D3(BJ)'s unscaled harmonic vibrations. The entropy of modes under about 100 cm⁻¹ is damped by Grimme's formula. Only one conformer counts, so entropies and free energies of floppy molecules are rough. All the methods share these terms, and the spin–orbit shift.", "charges_and_bond_orders": "Intrinsic charges and spin populations come from the DFT code's own form of intrinsic atomic orbitals, and bond orders are Wiberg–Mayer indices in similar orbitals.", "spin_orbit_coupling": "Its shift is that of self-consistent two-component PBE0, in a triple-zeta basis with spin–orbit core potentials on heavy atoms. A light degenerate radical has its first-order lowering instead, and a free F, Cl or Br atom has its hydride's shift plus that lowering (an atom's from the DFT code's built-in PBE atom)."}, "check_against_measurements": "On 25 measured binding enthalpies of neutral ligands (mostly CO on transition metals, and amines and ethers on group 13), ωB97M-V is off by a mean of 13 kJ/mol (12%), and misses the marks that were set beforehand. Its changes between like molecules are 52% off, and 23 of the 27 clear ones have the right sign. The other methods' mean errors are PBE0-D3(BJ) 14% (a miss), r²SCAN-D4 17% (a miss), ωB97M(2) 27% (a miss), CCSD(T) 9.9% on 18. CCSD(T)'s leaves out 2 cases with a free Cu atom or opposed spins, withheld by a rule made after this check showed that such values can be far off.", "check_of_the_search": "Of 139 random reactions that were searched again, with 2.5 times the effort and other random starts, 0 of 263 species and 2 of 32 saddles came out over 4 kJ/mol lower. The largest fall in a barrier was 41 kJ/mol (13%). The reaction enthalpies moved by a mean of 0.1 kJ/mol (0.04%). That leaves out 1 whose repeat hadn't ended.", "doubts": ["WCl5 has a degenerate ground state, whose spin–orbit lowering (about 13 kJ/mol to first order) is treated only roughly, and may be missed in part or wholly. Every method shares that error."], "products_less_reactants": {"enthalpy_at_298_K_kJ_per_mol": {"ωB97M-V": 101.3, "PBE0-D3(BJ)": 93.9, "r²SCAN-D4": 90.5, "ωB97M(2)": 110.2, "CCSD(T)": 108.6}, "agreement": "The 5 values agree on its sign. They span 20 kJ/mol, or 19% of ωB97M-V's.", "its_parts_kJ_per_mol": {"ωB97M-V electronic energy": 113.9, "spin–orbit shift": -1.7, "PBE0-D3(BJ) zero-point energy": -12.1, "heating to 298 K": 1.3}, "PBE0-D3(BJ)_entropy_at_298_K_J_per_mol_K": 171, "ωB97M-V_Gibbs_energy_at_1_bar_kJ_per_mol": {"298 K": 50, "500 K": 16, "700 K": -17}, "D3(BJ)_dispersion's_part_of_PBE0's_value_kJ_per_mol": 33.7}, "the_broken_bond_in_PBE0-D3(BJ)": {"ligand": "NMe3", "distances_Å": {"W–N": 2.415}, "bond_order": 0.33, "relaxed_force_constant_N_per_m": 78, "ligand's_intrinsic_charge_e": 0.22, "ligand's_Bader_charge_e": 0.15, "electronic_energy_to_part_the_unrelaxed_fragments_kJ_per_mol": 181, "their_relaxation_afterwards_kJ_per_mol": {"the rest": -63, "the ligand": -11}}, "ceilings_on_the_rate": {"method": "A rough ceiling, as no path was searched: the equilibrium constant, times the rate at which the two products would rejoin if every collision of hard spheres 5 Å across did so, and at most kT/h. A barrier to rejoining, a change of spin or the need to line up makes the real rate lower, perhaps by powers of ten. It's the forward rate alone, in the high-pressure limit, so a small molecule at a reactor's pressure can be far slower, and a surface far faster. The rates aren't checked against measurements, and an error of 10 kJ/mol changes one 8-fold at 300 °C. The methods share their entropies, whose error can be tenfold too, and isn't in the spread.", "200 °C": {"log10_of_the_rate_per_s": {"ωB97M-V": 7.5, "PBE0-D3(BJ)": 8.3, "r²SCAN-D4": 8.7, "ωB97M(2)": 6.5, "CCSD(T)": 6.7}, "spread_across_methods_in_powers_of_ten": 2.2, "in_ωB97M-V": {"set_by": "the products' parting", "ΔH_kJ_per_mol": 99, "log10_of_the_prefactor_of_exp(−ΔH/RT)_per_s": 18.4}}, "300 °C": {"log10_of_the_rate_per_s": {"ωB97M-V": 9.4, "PBE0-D3(BJ)": 10.0, "r²SCAN-D4": 10.3, "ωB97M(2)": 8.5, "CCSD(T)": 8.7}, "spread_across_methods_in_powers_of_ten": 1.8, "in_ωB97M-V": {"set_by": "the products' parting", "ΔH_kJ_per_mol": 98, "log10_of_the_prefactor_of_exp(−ΔH/RT)_per_s": 18.3}}, "400 °C": {"log10_of_the_rate_per_s": {"ωB97M-V": 10.7, "PBE0-D3(BJ)": 11.2, "r²SCAN-D4": 11.5, "ωB97M(2)": 10.0, "CCSD(T)": 10.1}, "spread_across_methods_in_powers_of_ten": 1.5, "in_ωB97M-V": {"set_by": "the products' parting", "ΔH_kJ_per_mol": 96, "log10_of_the_prefactor_of_exp(−ΔH/RT)_per_s": 18.1}}}, "species": [{"species": "WCl5(NMe3)", "name": "pentachloro(trimethylamine)tungsten", "formula": "C3H9Cl5NW", "spin": "doublet", "⟨S²⟩_in_ωB97M-V": 0.755, "starts_relaxed": {"by the learned potential": 40, "by DFT, until clearly higher": 1}, "in_PBE0-D3(BJ)": {"bonds_to_the_centre": [{"ligand": "Cl", "count": 1, "distances_Å": {"W–Cl": 2.262}, "bond_order": 1.0, "relaxed_force_constant_N_per_m": 254, "ligand's_intrinsic_charge_e": -0.25}, {"ligand": "Cl", "count": 2, "distances_Å": {"W–Cl": 2.321}, "bond_order": 0.82, "relaxed_force_constant_N_per_m": 201, "ligand's_intrinsic_charge_e": -0.36}, {"ligand": "Cl", "count": 2, "distances_Å": {"W–Cl": 2.278}, "bond_order": 0.94, "relaxed_force_constant_N_per_m": 223, "ligand's_intrinsic_charge_e": -0.26}, {"ligand": "NMe3", "count": 1, "distances_Å": {"W–N": 2.415}, "bond_order": 0.33, "relaxed_force_constant_N_per_m": 78, "ligand's_intrinsic_charge_e": 0.22}], "angles_degrees": {"Cl–W–Cl": [88, 89, 91, 92, 95, 96, 168, 178], "Cl–W–N": [84, 85, 93, 176]}, "centre's_charge_e": {"intrinsic": 1.28, "Bader": 2.37}, "centre's_intrinsic_spin_population": 0.88, "dipole_moment_D": 5.76, "highest_filled_level_eV": -6.51, "orbital_gap_eV": 2.36, "zero_point_energy_kJ_per_mol": 345.1, "entropy_at_298_K_J_per_mol_K": 523, "strongest_harmonic_infrared_bands_[cm⁻¹,km/mol]": [[346, 94], [370, 213], [854, 48], [1517, 51], [3051, 94]], "atoms_Å": "W 0.000 0.000 0.000; Cl 2.001 1.055 0.006; Cl -0.703 1.236 -1.835; Cl 0.643 -1.296 1.824; Cl -1.004 1.440 1.451; Cl 0.644 -1.715 -1.352; C -2.367 -1.976 1.000; N -2.187 -1.019 -0.105; C -2.406 -1.743 -1.374; C -3.273 -0.020 -0.018; H -3.367 -2.418 0.941; H -2.251 -1.464 1.952; H -1.617 -2.760 0.933; H -3.440 -2.098 -1.406; H -2.225 -1.075 -2.213; H -1.736 -2.594 -1.439; H -3.266 0.455 0.958; H -4.232 -0.526 -0.163; H -3.139 0.735 -0.788"}}, {"species": "WCl5", "name": "tungsten pentachloride", "formula": "Cl5W", "spin": "doublet", "⟨S²⟩_in_ωB97M-V": 0.755, "starts_relaxed": {"by the learned potential": 16, "by DFT, until clearly higher": 6}, "in_PBE0-D3(BJ)": {"bonds_to_the_centre": [{"ligand": "Cl", "count": 2, "distances_Å": {"W–Cl": 2.3}, "bond_order": 0.88, "relaxed_force_constant_N_per_m": 226, "ligand's_intrinsic_charge_e": -0.32}, {"ligand": "Cl", "count": 2, "distances_Å": {"W–Cl": 2.233}, "bond_order": 1.04, "relaxed_force_constant_N_per_m": 250, "ligand's_intrinsic_charge_e": -0.21}, {"ligand": "Cl", "count": 1, "distances_Å": {"W–Cl": 2.219}, "bond_order": 1.07, "relaxed_force_constant_N_per_m": 264, "ligand's_intrinsic_charge_e": -0.18}], "angles_degrees": {"Cl–W–Cl": [89, 91, 116, 122, 177]}, "centre's_charge_e": {"intrinsic": 1.24, "Bader": 2.3}, "centre's_intrinsic_spin_population": 0.86, "dipole_moment_D": 0.67, "highest_filled_level_eV": -6.97, "orbital_gap_eV": 2.32, "zero_point_energy_kJ_per_mol": 17.0, "entropy_at_298_K_J_per_mol_K": 407, "strongest_harmonic_infrared_bands_[cm⁻¹,km/mol]": [[120, 22], [369, 156], [397, 149], [417, 9], [426, 81]], "atoms_Å": "W 0.000 0.000 0.000; Cl 0.737 0.326 -2.154; Cl -2.106 0.159 -0.725; Cl -0.787 -0.233 2.148; Cl 1.057 -1.947 0.122; Cl 0.979 1.917 0.596"}}, {"species": "NMe3", "name": "trimethylamine", "formula": "C3H9N", "smiles": "CN(C)C", "spin": "singlet"}], "run_times": ["search over shapes, conformers and spins, with the learned potential OrbMol-v2, 3 runs (6 to 19 atoms): 15 to 132 s each on 4 vCPUs (AMD EPYC).", "PBE0-D3(BJ) relaxations and vibrations, in the DFT code (19 atoms): 912 s on 16 vCPUs (AMD EPYC).", "single points in four functionals, with PBE0's charges and bond orders, in the DFT code (19 atoms): 479 s on 16 vCPUs (Intel Xeon).", "PBE0-D3(BJ) relaxations and vibrations, in the DFT code, 2 runs (6 to 13 atoms): 19 to 1,772 s each on 4 vCPUs (AMD EPYC).", "single points in four functionals, with PBE0's charges and bond orders, in the DFT code, 2 runs (6 to 13 atoms): 40 to 186 s each on 4 vCPUs (AMD EPYC).", "PBE0 single points without and with spin–orbit coupling, in the DFT code (19 atoms): 375 s on 8 vCPUs (AMD EPYC).", "CCSD(T) in a triple-zeta basis, and MP2 in a quadruple-zeta one, in the DFT code (19 atoms): 253 s on one H200.", "PBE0 single points without and with spin–orbit coupling, in the DFT code, 2 runs (6 to 13 atoms): 5 to 89 s each on 4 vCPUs (AMD EPYC).", "CCSD(T) in a triple-zeta basis, and MP2 in a quadruple-zeta one, in the DFT code (6 atoms): 639 s on 16 vCPUs (AMD EPYC).", "CCSD(T) in a triple-zeta basis, and MP2 in a quadruple-zeta one, in the DFT code (13 atoms): 22 s on 8 vCPUs (AMD EPYC).", "PBE0-D3(BJ) single points of the two unrelaxed fragments, in the DFT code (6 atoms): 36 s on 8 vCPUs (AMD EPYC)."]}